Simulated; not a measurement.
{"formula": "Al4SbAs3", "space_group": "P-43m", "property": "core-level shift in X-ray photoemission", "of": {"line": "Al 2p", "reference": "aluminium, in space group 225"}, "method": {"name": "r²SCAN without spin–orbit coupling, with a core electron taken out of one atom in a supercell of 32 atoms, and the valence electrons relaxed (ΔSCF). Our own script subtracts the reference crystal's result", "program": "VASP 6.6.1, with our DFT code and pydefect 0.10.1 for a charged supercell's images", "known_error": "In our tests on 31 lines of mostly covalent crystals with a gap and no oxygen or halogen, it missed the measured shifts by 0.3 eV on average, usually too high, and by about 0.9 in diamond, AlN and ZnS, while in ionic oxides most shifts were about 1 eV too high."}, "notes": ["The hole leaves the supercell charged. The screening part includes a correction of +0.26 eV for its periodic images, with the electrons' permittivity of 8.8 that our DFT code gives in r²SCAN.", "Counted from the valence band's top, as the known error's measurements of such crystals are too, a shift tells as much of that top as of the atom's charge. Counted from the Fermi level, as most spectra are, the line would lie higher by up to that top's real distance from the conduction band. The top is r²SCAN's, whose error differs between kinds of state, so a small shift between two crystals with unlike tops may be the functional's.", "If the valence band's top is mainly of the p states of Sb, spin–orbit coupling would raise it, and the shift with it, by tenths of an eV.", "A positive shift is a higher binding energy than the reference's. The initial-state part is from the level's depth in the ground state, and the screening part is positive where the hole is screened less well than in the reference. Satellites, vibrations and surfaces are left out.", "The level's depth is from the crystal's own cell, and the screening part from two runs of the supercell with the same settings, with the hole and without. There the hole's atom is a species of its own, and the others may have softer PAW files.", "The reference was calculated at its measured structure.", "The remaining notes are on the crystal's structure and ground state.", "Without spin–orbit coupling, a narrow gap in r²SCAN+rVV10 of a compound of Sb, Te, Hg or Tl can be too wide as well as too narrow.", "With spin–orbit coupling a gap in r²SCAN+rVV10 is usually too narrow, so it needn't be nearer the real one than the gap without."], "values": {"binding_energy_from_the_valence_band_top_eV": 72.79, "binding_energy_shift_eV": 0.09, "initial_state_part_eV": -0.48, "screening_part_eV": 0.57, "counted_from": "the valence band's top", "reference_counted_from": "the Fermi level"}, "structure": {"cell": {"a": 5.79}, "sites": [["Al", "4e", 0.2591, 0.2591, 0.2591], ["Sb", "1a", 0, 0, 0], ["As", "3c", 0, 0.5, 0.5]], "relaxed_in": "r²SCAN+rVV10", "starting_structure": "an ordered model of a disordered alloy, made by putting other elements into a structure from the Materials Project or the Crystallography Open Database and relaxing it with the learned potential PET-OMat"}, "ground_state": {"method": "r²SCAN+rVV10", "program": "our DFT code", "energy_above_hull_meV_per_atom": 30, "magnetic_order": "none"}, "run_times": {"this_property": ["Our DFT code, r²SCAN DFPT permittivity and Born charges with their ground state (8 atoms, 256 k-points, 9×9×9 k-mesh for the density and further k-points of its own for the field's response): 50 s on 16 vCPUs (AMD EPYC).", "pydefect, image-charge correction: 2 s on 4 vCPUs (AMD EPYC).", "Its runs, timed or not, include those on its reference."]}}